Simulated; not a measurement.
{"material": "Be on β-Ga₂O₃(001)", "family": "contacts to zinc oxide and gallium oxide", "design": {"semiconductor": "beta-Ga2O3", "face": "(001)", "contact": "Be"}, "name": "Be on β-Ga₂O₃(001)", "semiconductor": "beta-Ga2O3", "semiconductor_face": "(001)", "contact": "Be", "contact_structure": "hcp", "contact_space_group": "P6_3/mmc", "spin": "none, so any magnetic order is left out", "terminating_element": null, "segregated_element": null, "method": "Periodic cells of alternating semiconductor and contact, each with two interfaces and its own orientation of the contact, which takes the strain. The learned potential PET-MAD chose each cell's endings and arrangement. The DFT code then relaxed all but the semiconductor's middle in r²SCAN (PAW, 480 eV). A barrier joins r²SCAN's Fermi level to the bulk's HSE06 band edges through the electrostatic potential in that middle. It and the interface energy are means of the cell's two interfaces. The interface energy is against the bulk semiconductor and the strained contact, whose strain energy is the learned potential's, at the chemical potentials given, which are in the middle of any range that is left free, and against the pure element for any added atoms. That with no reservoir has each cell at the potentials that favour it least, of those that the two crystals allow. A relaxation has settled once its forces are under 0.12 eV/Å and the next step promises under 0.03 eV, or once they are under 0.35 eV/Å and two steps have gained under 0.03 eV.", "check_against_measurements": {"summary": "This method failed its comparison with measurements on such contacts. Against published electron barriers of 28 contacts on ZnO and β-Ga₂O₃, it was 0.57 eV off (root mean square), and 0.28 eV too low on average. The difference between two contacts was 0.75 eV off, which is worse than the 0.25 eV of predicting none, as it makes barriers vary with the metal far more than measured ones do. Compounds and interface energies are unchecked. That comparison came before the search was made to favour stoichiometric faces, and a rerun of most of its cases was still worse than predicting none. The calculated gaps of ZnO and β-Ga₂O₃ are only 2.50 and 4.19 eV, against a measured 3.35 (as quoted in Allen's thesis, University of Canterbury, 2008) and 4.88 (as quoted by Mock et al., Physical Review B 96, 245205, 2017), so hole barriers are probably too low. So these values are this method's, and aren't known to be a real contact's.", "properties": {}}, "notes": ["every interface is clean and at 0 K; the search lets the outer 3 to 4 Å of each crystal mix, which for a reactive metal can take up most or all of the contact, as that may be only 11 Å thick", "the search is short and can miss the lowest arrangement, and the barriers have no image lowering or band bending", "the k-mesh is shifted to leave out the zone's centre, so states at a band's very edge aren't sampled; a negative barrier means that the Fermi level lies in the band, and its size is rough", "in choosing the cells, any more or less O than a stoichiometric face has was priced at whichever end of the semiconductor's range of chemical potentials favours it least"], "caution": "Some of these results are doubtful; see the notes after them.", "electron_barrier_eV": -0.32, "hole_barrier_eV": 4.5, "hse06_band_gap_eV": 4.19, "interface_energy_J_per_m2": -2.95, "interface_energy_with_no_reservoir_J_per_m2": -0.42, "values_are": "means over the cells", "cells_without_a_result": 0, "barrier_standard_error_eV": 0.27, "barrier_standard_error_is": "from the 0.27 eV by which such a contact's cells usually scatter", "chemical_potentials_against_the_elements_eV": {"Ga": -2.61, "O": -1.74, "Be": 0.0}, "cells": [{"contact_face": "(10-10)", "contact_strains_percent": [3.0, -0.4], "area_angstrom2": 74.5, "formula": "Be108Ga61O105", "electron_barrier_eV": -0.32, "hole_barrier_eV": 4.5, "interface_energy_J_per_m2": -2.95, "rough_electron_barriers_at_the_semiconductors_upper_and_lower_faces_from_the_field_in_its_middle_eV": [-0.45, -0.19], "k_mesh": [4, 4, 1], "largest_force_eV_per_angstrom": 0.084, "relaxation_settled": true, "thickest_mixed_layer_angstrom": 3.0, "contact_atoms": 108, "contact_atoms_over_3.6_angstrom_from_the_semiconductors": 57, "structure_from_the_learned_potential": {"lattice_angstrom": [[4.557, 6.128, 0.0], [-7.596, 6.128, 0.0], [0.607, 0.009, 36.09]], "species": ["Be", "Be", "Be", "Be", "Be", "Be", "Be", "Be", "Be", "Be", "Be", "Be", "Be", "Be", "Be", "Be", "Be", "Be", "Be", "Be", "Be", "Be", "Be", "Be", "Be", "Be", "Be", "Be", "Be", "Be", "O", "Be", "Be", "O", "O", "O", "Be", "Be", "O", "O", "O", "O", "Ga", "O", "O", "Ga", "Be", "O", "O", "Ga", "Ga", "Ga", "Ga", "Be", "O", "O", "O", "O", "O", "O", "O", "O", "Ga", "Ga", "Ga", "Ga", "O", "O", "O", "O", "Ga", "Ga", "Ga", "Ga", "O", "O", "O", "O", "O", "O", "O", "O", "Ga", "Ga", "Ga", "Ga", "O", "O", "O", "O", "Ga", "Ga", "Ga", "Ga", "O", "O", "O", "O", "O", "O", "O", "O", "Ga", "Ga", "Ga", "Ga", "O", "O", "O", "O", "Ga", "Ga", "Ga", "Ga", "O", "O", "O", "O", "O", "O", "O", "O", "Ga", "Ga", "Ga", "Ga", "O", "O", "O", "O", "Ga", "Ga", "Ga", "Ga", "O", "O", "O", "O", "O", "O", "O", "O", "Ga", "Ga", "Ga", "Ga", "O", "O", "O", "O", "Ga", "Ga", "Ga", "Ga", "O", "O", "O", "O", "O", "O", "O", "O", "Ga", "Ga", "Ga", "Ga", "O", "O", "O", "O", "Ga", "Ga", "Ga", "Ga", "O", "O", "O", "O", "O", "O", "O", "O", "Ga", "Ga", "Ga", "Ga", "Ga", "O", "Ga", "O", "O", "O", "Be", "Ga", "O", "O", "O", "O", "Be", "O", "O", "O", "Be", "Be", "Be", "O", "Be", "Be", "O", "Be", "Be", "Be", "Be", "Be", "Be", "Be", "Be", "Be", "Be", "Be", "Be", "Be", "Be", "Be", "Be", "Be", "Be", "Be", "Be", "Be", "Be", "Be", "Be", "Be", "Be", "Be", "Be", "Be", "Be", "Be", "Be", "Be", "Be", "Be", "Be", "Be", "Be", "Be", "Be", "Be", "Be", "Be", "Be", "Be", "Be", "Be", "Be", "Be", "Be", "Be", "Be", "Be", "Be", "Be", "Be", "Be", "Be", "Be", "Be", "Be", "Be", "Be", "Be", "Be"], "cartesian_positions_angstrom": [[-6.533, 5.709, -15.775], [-4.359, 4.984, -15.774], [-3.124, 8.364, -15.774], [1.249, 7.042, -15.765], [3.459, 6.399, -15.712], [-2.068, 4.289, -15.706], [-0.934, 7.711, -15.704], [2.252, 2.987, -15.634], [0.074, 3.585, -15.539], [-2.462, 10.06, -14.62], [-2.863, 2.606, -14.576], [3.026, 4.724, -14.394], [0.555, 5.3, -14.37], [-3.728, 6.718, -14.384], [-0.35, 9.412, -14.371], [-5.944, 7.505, -14.282], [-1.587, 6.009, -14.29], [-3.27, 4.684, -14.002], [-5.448, 5.346, -13.894], [-2.973, 12.162, -13.856], [2.235, 6.627, -13.854], [0.176, 7.333, -13.812], [-4.115, 8.76, -13.805], [-2.053, 8.088, -13.761], [-1.142, 3.844, -13.496], [1.446, 3.595, -13.32], [-2.591, 10.249, -12.702], [-3.14, 3.085, -12.478], [-2.978, 6.232, -12.371], [-6.065, 6.639, -12.253], [-1.577, 2.973, -12.247], [0.645, 5.711, -12.101], [3.102, 5.264, -11.799], [1.584, 4.404, -11.773], [-3.329, 10.407, -11.419], [0.391, 9.352, -11.364], [-0.454, 8.1, -11.192], [-1.36, 2.091, -10.995], [0.151, 6.583, -10.872], [-2.981, 6.114, -10.86], [3.104, 6.549, -10.8], [-6.028, 6.375, -10.782], [1.569, 3.378, -10.171], [-1.542, 8.272, -10.104], [-0.023, 2.434, -10.026], [-2.972, 9.362, -9.975], [-3.649, 3.585, -9.958], [-4.554, 8.422, -9.935], [-2.451, 2.518, -9.702], [-4.484, 6.469, -9.64], [-1.544, 6.456, -9.558], [0.119, 0.377, -9.528], [1.61, 6.702, -9.415], [-1.113, 3.186, -9.117], [-4.288, 4.608, -8.939], [1.608, 4.749, -8.908], [-1.309, 4.703, -8.843], [-2.961, 10.791, -8.793], [-2.992, 6.737, -8.185], [0.084, 6.824, -8.175], [-6.025, 6.699, -8.169], [3.131, 6.721, -8.108], [3.067, 4.829, -7.419], [-3.032, 4.868, -7.405], [-1.515, 10.972, -7.386], [0.026, 4.956, -7.398], [-0.065, 2.922, -7.382], [-1.527, 9.055, -7.225], [-4.555, 9.043, -7.202], [-2.99, 2.947, -7.095], [-6.092, 8.077, -6.869], [-3.036, 8.052, -6.818], [0.008, 8.134, -6.811], [-1.514, 1.9, -6.751], [-3.031, 11.333, -6.265], [-4.556, 5.196, -6.289], [1.535, 5.176, -6.29], [-1.508, 5.235, -6.276], [0.002, 7.619, -5.068], [-1.508, 1.448, -5.025], [-3.041, 7.607, -5.062], [-6.1, 7.66, -5.1], [-3.038, 10.878, -4.484], [-4.557, 4.751, -4.484], [1.519, 4.751, -4.484], [-1.519, 4.751, -4.484], [0.0, 3.757, -4.196], [-4.557, 9.885, -4.196], [-3.038, 3.757, -4.196], [-1.519, 9.885, -4.196], [0.0, 1.848, -3.866], [-4.557, 7.976, -3.866], [1.519, 7.976, -3.866], [-1.519, 7.976, -3.866], [-3.038, 12.213, -3.178], [-4.557, 6.085, -3.178], [1.519, 6.085, -3.178], [-1.519, 6.085, -3.178], [0.0, 8.141, -2.462], [-1.519, 2.013, -2.462], [-3.038, 8.141, -2.462], [-6.076, 8.141, -2.462], [0.0, 6.251, -1.775], [3.038, 6.251, -1.775], [-3.038, 6.251, -1.775], [-6.076, 6.251, -1.775], [0.0, 4.341, -1.445], [3.038, 4.341, -1.445], [-3.038, 4.341, -1.445], [-1.519, 10.469, -1.445], [0.0, 9.476, -1.156], [-1.519, 3.348, -1.156], [-3.038, 9.476, -1.156], [1.519, 3.348, -1.156], [0.0, 0.476, -0.616], [-4.557, 6.604, -0.616], [1.519, 6.604, -0.616], [-1.519, 6.604, -0.616], [0.0, 9.008, 0.616], [-1.519, 2.88, 0.616], [-3.038, 9.008, 0.616], [1.519, 2.88, 0.616], [0.0, 0.008, 1.156], [-4.557, 6.136, 1.156], [1.519, 6.136, 1.156], [-1.519, 6.136, 1.156], [0.0, 5.143, 1.445], [3.038, 5.143, 1.445], [-3.038, 5.143, 1.445], [-6.076, 5.143, 1.445], [0.0, 3.233, 1.775], [-4.557, 9.361, 1.775], [-3.038, 3.233, 1.775], [-1.519, 9.361, 1.775], [0.0, 1.343, 2.462], [-4.557, 7.471, 2.462], [1.519, 7.471, 2.462], [-1.519, 7.471, 2.462], [0.0, 9.527, 3.178], [-1.519, 3.399, 3.178], [-3.038, 9.527, 3.178], [1.519, 3.399, 3.178], [0.0, 7.636, 3.866], [-1.519, 1.509, 3.866], [-3.038, 7.636, 3.866], [-6.076, 7.636, 3.866], [0.0, 5.727, 4.196], [3.038, 5.727, 4.196], [-3.038, 5.727, 4.196], [-6.076, 5.727, 4.196], [-4.557, 4.734, 4.484], [-1.519, 4.734, 4.484], [-3.038, 10.861, 4.484], [1.519, 4.734, 4.484], [0.012, 1.895, 5.043], [-4.566, 8.002, 5.063], [1.531, 7.997, 5.062], [-1.532, 8.003, 5.073], [-4.568, 4.247, 6.274], [-1.514, 4.301, 6.283], [-3.04, 10.38, 6.282], [1.514, 4.316, 6.308], [-4.57, 7.496, 6.79], [0.034, 1.44, 6.778], [1.543, 7.546, 6.815], [-1.542, 7.551, 6.828], [-0.001, 6.619, 7.184], [3.089, 6.593, 7.199], [-3.055, 6.544, 7.219], [-6.087, 6.533, 7.24], [3.046, 4.685, 7.39], [-3.037, 4.614, 7.393], [-0.019, 4.734, 7.421], [-1.528, 10.69, 7.414], [-0.015, 2.767, 8.131], [-4.566, 8.839, 8.159], [-3.012, 2.757, 8.151], [-1.544, 8.788, 8.288], [-4.62, 4.707, 8.8], [-3.062, 10.841, 8.841], [-1.456, 4.82, 8.855], [1.54, 4.987, 8.892], [1.494, 3.14, 9.268], [-1.528, 2.914, 9.559], [-3.115, 8.902, 9.567], [0.132, 8.977, 9.568], [4.343, 6.218, 9.858], [-6.217, 7.224, 9.95], [-4.677, 6.121, 9.958], [2.826, 7.169, 9.982], [-3.097, 7.015, 10.012], [0.12, 7.14, 10.052], [1.486, 6.247, 10.084], [-1.442, 6.177, 10.119], [-2.962, 3.448, 10.741], [0.12, 3.164, 10.771], [-4.87, 9.183, 10.846], [-1.899, 9.073, 11.071], [1.335, 2.114, 11.287], [-5.159, 5.222, 11.444], [-3.324, 11.368, 11.509], [1.488, 5.279, 11.681], [2.838, 4.399, 11.683], [-1.891, 10.512, 11.68], [0.141, 4.432, 11.707], [-1.248, 5.243, 11.789], [-2.444, 4.112, 12.038], [-1.996, 8.508, 12.56], [-6.619, 7.455, 12.575], [0.0, 0.07, 12.746], [-4.566, 5.264, 12.826], [1.454, 5.444, 13.41], [-1.114, 6.015, 13.416], [-5.398, 7.339, 13.805], [0.155, 2.001, 13.867], [-3.212, 6.749, 13.883], [0.187, 9.436, 13.923], [-2.128, 2.623, 13.924], [-1.893, 10.177, 14.027], [-4.049, 10.826, 14.106], [-2.699, 4.656, 14.367], [-3.628, 8.77, 14.45], [-0.425, 3.985, 14.397], [0.772, 7.391, 14.413], [2.978, 6.722, 14.49], [-1.425, 8.022, 14.496], [1.807, 3.398, 14.51], [-4.851, 5.392, 14.752], [-7.032, 5.993, 14.779], [0.176, 5.686, 15.62], [-2.046, 6.334, 15.759], [-6.381, 7.759, 15.814], [-3.236, 2.958, 15.811], [-0.998, 2.276, 15.813], [2.362, 5.032, 15.883], [-4.211, 7.091, 15.92], [-0.856, 9.768, 15.917], [-3.022, 10.433, 15.953], [-2.523, 8.376, 16.453], [-3.693, 5.019, 16.477], [-0.331, 7.679, 16.416], [-4.736, 9.129, 16.475], [-5.907, 5.711, 16.567], [0.663, 3.676, 16.435], [4.012, 6.374, 16.535], [-1.495, 4.31, 16.372], [1.822, 7.044, 16.432], [-3.098, 6.703, 17.827], [0.258, 9.418, 17.777], [-0.926, 5.999, 17.748], [-5.32, 7.426, 17.835], [-1.955, 10.097, 17.828], [0.092, 1.968, 17.802], [-4.149, 10.788, 17.862], [-2.108, 2.621, 17.761], [1.254, 5.347, 17.784], [-3.637, 8.739, 18.408], [-4.795, 5.362, 18.427], [-1.414, 8.04, 18.386], [1.759, 3.327, 18.475], [-7.011, 6.054, 18.44], [-0.428, 3.984, 18.421], [2.939, 6.712, 18.416], [-2.596, 4.656, 18.359], [0.742, 7.36, 18.4], [-4.231, 7.079, 19.802], [-0.844, 9.75, 19.672], [-2.015, 6.33, 19.755], [-6.405, 7.756, 19.775], [-3.058, 10.442, 19.73], [-1.017, 2.303, 19.744], [2.359, 5.016, 19.83], [-3.216, 2.963, 19.654], [0.179, 5.658, 19.765]]}, "structure_relaxed_in_r2scan": {"lattice_angstrom": [[4.557, 6.128, 0.0], [-7.596, 6.128, 0.0], [0.646, 0.013, 36.038]], "species": ["Be", "Be", "Be", "Be", "Be", "Be", "Be", "Be", "Be", "Be", "Be", "Be", "Be", "Be", "Be", "Be", "Be", "Be", "Be", "Be", "Be", "Be", "Be", "Be", "Be", "Be", "Be", "Be", "Be", "Be", "O", "Be", "Be", "O", "O", "O", "Be", "Be", "O", "O", "O", "O", "Ga", "O", "O", "Ga", "Be", "O", "O", "Ga", "Ga", "Ga", "Ga", "Be", "O", "O", "O", "O", "O", "O", "O", "O", "Ga", "Ga", "Ga", "Ga", "O", "O", "O", "O", "Ga", "Ga", "Ga", "Ga", "O", "O", "O", "O", "O", "O", "O", "O", "Ga", "Ga", "Ga", "Ga", "O", "O", "O", "O", "Ga", "Ga", "Ga", "Ga", "O", "O", "O", "O", "O", "O", "O", "O", "Ga", "Ga", "Ga", "Ga", "O", "O", "O", "O", "Ga", "Ga", "Ga", "Ga", "O", "O", "O", "O", "O", "O", "O", "O", "Ga", "Ga", "Ga", "Ga", "O", "O", "O", "O", "Ga", "Ga", "Ga", "Ga", "O", "O", "O", "O", "O", "O", "O", "O", "Ga", "Ga", "Ga", "Ga", "O", "O", "O", "O", "Ga", "Ga", "Ga", "Ga", "O", "O", "O", "O", "O", "O", "O", "O", "Ga", "Ga", "Ga", "Ga", "O", "O", "O", "O", "Ga", "Ga", "Ga", "Ga", "O", "O", "O", "O", "O", "O", "O", "O", "Ga", "Ga", "Ga", "Ga", "Ga", "O", "Ga", "O", "O", "O", "Be", "Ga", "O", "O", "O", "O", "Be", "O", "O", "O", "Be", "Be", "Be", "O", "Be", "Be", "O", "Be", "Be", "Be", "Be", "Be", "Be", "Be", "Be", "Be", "Be", "Be", "Be", "Be", "Be", "Be", "Be", "Be", "Be", "Be", "Be", "Be", "Be", "Be", "Be", "Be", "Be", "Be", "Be", "Be", "Be", "Be", "Be", "Be", "Be", "Be", "Be", "Be", "Be", "Be", "Be", "Be", "Be", "Be", "Be", "Be", "Be", "Be", "Be", "Be", "Be", "Be", "Be", "Be", "Be", "Be", "Be", "Be", "Be", "Be", "Be", "Be", "Be", "Be", "Be", "Be"], "cartesian_positions_angstrom": [[-6.607, 5.73, -15.764], [-4.412, 4.977, -15.766], [-3.157, 8.383, -15.759], [1.206, 7.04, -15.741], [3.375, 6.381, -15.723], [-2.079, 4.274, -15.695], [-0.957, 7.725, -15.658], [2.188, 2.999, -15.644], [0.028, 3.611, -15.563], [-2.511, 10.072, -14.616], [-2.936, 2.636, -14.588], [2.974, 4.733, -14.397], [0.498, 5.297, -14.382], [-3.797, 6.749, -14.266], [-0.411, 9.45, -14.358], [-5.972, 7.555, -14.237], [-1.626, 6.011, -14.214], [-3.326, 4.72, -13.981], [-5.521, 5.374, -13.928], [-3.038, 12.226, -13.854], [2.17, 6.62, -13.825], [0.138, 7.362, -13.747], [-4.171, 8.806, -13.804], [-2.056, 8.113, -13.682], [-1.18, 3.871, -13.478], [1.415, 3.623, -13.321], [-2.535, 10.388, -12.71], [-3.165, 3.028, -12.5], [-2.859, 6.27, -12.352], [-6.09, 6.585, -12.274], [-1.6, 2.98, -12.236], [0.631, 5.754, -12.134], [3.08, 5.274, -11.835], [1.573, 4.422, -11.747], [-3.348, 10.403, -11.446], [0.36, 9.355, -11.393], [-0.517, 8.09, -11.329], [-1.348, 2.042, -11.056], [0.133, 6.552, -10.811], [-2.965, 6.095, -10.826], [3.104, 6.538, -10.765], [-6.035, 6.38, -10.762], [1.556, 3.375, -10.188], [-1.534, 8.291, -10.111], [-0.06, 2.455, -10.019], [-2.977, 9.361, -10.02], [-3.741, 3.556, -9.978], [-4.567, 8.428, -9.896], [-2.516, 2.517, -9.715], [-4.475, 6.468, -9.665], [-1.516, 6.471, -9.582], [0.118, 0.373, -9.529], [1.594, 6.694, -9.435], [-1.217, 3.242, -9.272], [-4.323, 4.596, -8.921], [1.605, 4.733, -8.879], [-1.327, 4.696, -8.814], [-2.963, 10.78, -8.792], [-2.981, 6.726, -8.172], [0.097, 6.8, -8.14], [-6.027, 6.692, -8.151], [3.126, 6.723, -8.1], [3.08, 4.828, -7.428], [-3.018, 4.867, -7.422], [-1.496, 10.962, -7.415], [0.05, 4.923, -7.401], [-0.001, 2.92, -7.26], [-1.508, 9.051, -7.181], [-4.537, 9.043, -7.141], [-2.976, 2.952, -7.065], [-6.062, 8.054, -6.85], [-3.018, 8.043, -6.826], [0.03, 8.121, -6.813], [-1.487, 1.911, -6.763], [-3.016, 11.324, -6.258], [-4.545, 5.191, -6.281], [1.555, 5.189, -6.272], [-1.491, 5.227, -6.265], [0.006, 7.632, -5.044], [-1.508, 1.471, -5.012], [-3.034, 7.618, -5.044], [-6.084, 7.642, -5.06], [-3.038, 10.878, -4.484], [-4.557, 4.751, -4.484], [1.519, 4.751, -4.484], [-1.519, 4.751, -4.484], [0.0, 3.757, -4.196], [-4.557, 9.885, -4.196], [-3.038, 3.757, -4.196], [-1.519, 9.885, -4.196], [0.0, 1.848, -3.866], [-4.557, 7.976, -3.866], [1.519, 7.976, -3.866], [-1.519, 7.976, -3.866], [-3.038, 12.213, -3.178], [-4.557, 6.085, -3.178], [1.519, 6.085, -3.178], [-1.519, 6.085, -3.178], [0.0, 8.141, -2.462], [-1.519, 2.013, -2.462], [-3.038, 8.141, -2.462], [-6.076, 8.141, -2.462], [0.0, 6.251, -1.775], [3.038, 6.251, -1.775], [-3.038, 6.251, -1.775], [-6.076, 6.251, -1.775], [0.0, 4.341, -1.445], [3.038, 4.341, -1.445], [-3.038, 4.341, -1.445], [-1.519, 10.469, -1.445], [0.0, 9.476, -1.156], [-1.519, 3.348, -1.156], [-3.038, 9.476, -1.156], [1.519, 3.348, -1.156], [0.0, 0.476, -0.616], [-4.557, 6.604, -0.616], [1.519, 6.604, -0.616], [-1.519, 6.604, -0.616], [0.0, 9.008, 0.616], [-1.519, 2.88, 0.616], [-3.038, 9.008, 0.616], [1.519, 2.88, 0.616], [0.0, 0.008, 1.156], [-4.557, 6.136, 1.156], [1.519, 6.136, 1.156], [-1.519, 6.136, 1.156], [0.0, 5.143, 1.445], [3.038, 5.143, 1.445], [-3.038, 5.143, 1.445], [-6.076, 5.143, 1.445], [0.0, 3.233, 1.775], [-4.557, 9.361, 1.775], [-3.038, 3.233, 1.775], [-1.519, 9.361, 1.775], [0.0, 1.343, 2.462], [-4.557, 7.471, 2.462], [1.519, 7.471, 2.462], [-1.519, 7.471, 2.462], [0.0, 9.527, 3.178], [-1.519, 3.399, 3.178], [-3.038, 9.527, 3.178], [1.519, 3.399, 3.178], [0.0, 7.636, 3.866], [-1.519, 1.509, 3.866], [-3.038, 7.636, 3.866], [-6.076, 7.636, 3.866], [0.0, 5.727, 4.196], [3.038, 5.727, 4.196], [-3.038, 5.727, 4.196], [-6.076, 5.727, 4.196], [-4.557, 4.734, 4.484], [-1.519, 4.734, 4.484], [-3.038, 10.861, 4.484], [1.519, 4.734, 4.484], [0.012, 1.878, 5.025], [-4.565, 7.986, 5.041], [1.528, 7.986, 5.044], [-1.53, 7.988, 5.046], [-4.564, 4.243, 6.264], [-1.515, 4.296, 6.274], [-3.042, 10.39, 6.27], [1.514, 4.316, 6.292], [-4.568, 7.498, 6.796], [0.034, 1.438, 6.785], [1.534, 7.565, 6.831], [-1.545, 7.553, 6.828], [-0.003, 6.609, 7.133], [3.077, 6.595, 7.148], [-3.053, 6.527, 7.165], [-6.086, 6.524, 7.197], [3.044, 4.693, 7.398], [-3.038, 4.601, 7.422], [-0.018, 4.73, 7.429], [-1.522, 10.676, 7.429], [-0.005, 2.772, 8.119], [-4.567, 8.85, 8.141], [-3.017, 2.755, 8.17], [-1.554, 8.802, 8.25], [-4.613, 4.711, 8.808], [-3.069, 10.849, 8.832], [-1.452, 4.816, 8.845], [1.543, 4.984, 8.871], [1.505, 3.142, 9.274], [-1.522, 2.9, 9.58], [-3.099, 8.908, 9.57], [0.115, 8.988, 9.666], [4.373, 6.198, 9.91], [-6.2, 7.218, 9.946], [-4.65, 6.125, 9.986], [2.847, 7.15, 9.973], [-3.07, 7.019, 9.97], [0.138, 7.123, 10.044], [1.502, 6.242, 10.124], [-1.428, 6.162, 10.148], [-2.93, 3.451, 10.758], [0.147, 3.154, 10.76], [-4.849, 9.182, 10.839], [-1.803, 9.076, 11.014], [1.35, 2.093, 11.275], [-5.133, 5.235, 11.467], [-3.284, 11.347, 11.529], [1.521, 5.27, 11.679], [2.864, 4.375, 11.732], [-1.824, 10.477, 11.743], [0.179, 4.404, 11.738], [-1.201, 5.225, 11.786], [-2.416, 4.089, 12.092], [-1.967, 8.472, 12.552], [-6.613, 7.455, 12.563], [0.078, 0.026, 12.774], [-4.465, 5.263, 12.827], [1.458, 5.43, 13.425], [-1.161, 6.043, 13.383], [-5.384, 7.333, 13.787], [0.135, 2.012, 13.829], [-3.214, 6.766, 13.814], [0.168, 9.436, 13.902], [-2.156, 2.632, 13.932], [-1.903, 10.17, 13.991], [-4.05, 10.826, 14.13], [-2.746, 4.683, 14.307], [-3.62, 8.767, 14.393], [-0.425, 4.008, 14.351], [0.734, 7.384, 14.39], [2.972, 6.729, 14.463], [-1.449, 8.032, 14.503], [1.803, 3.407, 14.471], [-4.869, 5.389, 14.75], [-7.015, 5.982, 14.787], [0.149, 5.697, 15.641], [-2.08, 6.352, 15.747], [-6.389, 7.76, 15.8], [-3.263, 2.965, 15.791], [-1.004, 2.283, 15.786], [2.335, 5.042, 15.873], [-4.209, 7.089, 15.89], [-0.886, 9.776, 15.905], [-3.022, 10.436, 15.95], [-2.53, 8.389, 16.448], [-3.72, 5.027, 16.468], [-0.352, 7.691, 16.405], [-4.733, 9.136, 16.426], [-5.917, 5.724, 16.571], [0.647, 3.672, 16.401], [4.01, 6.371, 16.509], [-1.524, 4.321, 16.318], [1.806, 7.059, 16.394], [-3.116, 6.711, 17.826], [0.251, 9.427, 17.746], [-0.94, 6.004, 17.721], [-5.338, 7.434, 17.82], [-1.961, 10.104, 17.806], [0.074, 1.97, 17.766], [-4.161, 10.794, 17.835], [-2.127, 2.633, 17.714], [1.243, 5.347, 17.746], [-3.653, 8.758, 18.381], [-4.815, 5.373, 18.399], [-1.414, 8.047, 18.382], [1.741, 3.335, 18.426], [-7.028, 6.061, 18.416], [-0.441, 3.992, 18.375], [2.921, 6.72, 18.379], [-2.616, 4.661, 18.332], [0.737, 7.365, 18.37], [-4.233, 7.095, 19.823], [-0.842, 9.763, 19.635], [-2.024, 6.324, 19.796], [-6.423, 7.766, 19.773], [-3.065, 10.44, 19.682], [-1.041, 2.305, 19.716], [2.341, 5.02, 19.766], [-3.225, 2.968, 19.596], [0.162, 5.661, 19.715]]}}], "notes_on_the_results": {"notes": ["in cell 1 one or more of the contact's atoms have at least four O neighbours, as in their oxide, which the mixed layer's thickness can miss; the barrier is that of this reacted interface", "in cell 1 the two interfaces together hold much more O than the semiconductor's formula gives, as the search could add and remove atoms; a real contact with less O to draw on could have another barrier", "at electron barriers under 0.31 eV the Fermi level is inside r²SCAN's own conduction band, whose electrons may hold the barrier up", "in its cell the two crystals have mixed, so the interface isn't abrupt: the barrier there is that of the mixed layer found, and not of the contact's own crystal and face, and the interface energy includes the heat of that reaction, as far as this thin cell and short search let it go", "the search could add or remove atoms at the chemical potentials given, as if from a reservoir, and the interface energy includes what that gained; had the two crystals been their only source, with pure elements left over, the same cells would give −0.42 J/m², or less if those elements reacted in turn", "the valence edge is the highest level on the k-mesh, without spin–orbit coupling, so the gap and the hole barrier may be a little over this method's converged values"]}, "run_times": ["structure search with the learned potential PET-MAD, 4 runs (207 to 302 atoms): 1,086 to 1,713 s each on 16 vCPUs (AMD EPYC, Intel Xeon).", "r²SCAN relaxation (274 atoms): 700 s on 16 vCPUs (Intel Xeon).", "r²SCAN single point (274 atoms): 3,127 s on 16 vCPUs (Intel Xeon)."]}